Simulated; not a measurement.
{"material": "TiSi₂ on CdS(10-10)", "family": "semiconductors under one contact", "design": {"semiconductor": "CdS", "face": "(10-10)", "contact": "TiSi2"}, "name": "TiSi₂ on CdS(10-10)", "semiconductor": "CdS", "semiconductor_face": "(10-10)", "contact": "TiSi2", "contact_structure": "C54", "contact_space_group": "Fddd", "spin": "none, so any magnetic order is left out", "terminating_element": null, "segregated_element": null, "method": "Periodic cells of alternating semiconductor and contact, each with two interfaces and its own orientation of the contact, which takes the strain. The learned potential PET-MAD chose each cell's endings and arrangement. Our DFT code then relaxed all but the semiconductor's middle in r²SCAN (PAW, 480 eV). A barrier joins r²SCAN's Fermi level to the bulk's HSE06 band edges through the electrostatic potential in that middle, with spin–orbit coupling in the valence edge. It and the interface energy are means of the cell's two interfaces. The interface energy is against the bulk semiconductor and the strained contact, whose strain energy is the learned potential's, at the chemical potentials given, and against the pure element for any added atoms. A relaxation has settled once its forces are under 0.12 eV/Å and the next step promises under 0.03 eV, or once they are under 0.35 eV/Å and two steps have gained under 0.03 eV.", "check_against_measurements": {"summary": "The calculated electron barriers were compared with 84 published values, for cleanly laid metals and a few silicides on 16 semiconductors, and their difference between two semiconductors under one contact was 0.42 eV off (root mean square), or 0.38 eV without two partly finished cases. Diamond, SiC, GaN and ZnO were then set aside, as their barriers had been 0.6 to 1.2 eV off in separate checks of changing the contact, and on the other eleven it was 0.30 eV off, against 0.58 eV for predicting none, with barriers that were 0.16 eV too low on average, and nearly 0.4 eV on ZnS, ZnTe and CdTe. The difference between two contacts on one III–V crystal was worse than predicting none, and so was that between two nitrides or other such compounds on Si or Ge. On Ge, counting a later comparison, six of the seven contacts that were calculated under 0.35 eV measure 0.49 to 0.60. The ordered alloys, InAs, GaSb, AlSb, AlP, BP, BAs, BeTe, CdSe, the polar faces of CdS, compound contacts on any of these but Si and Ge, hole barriers, interface energies and the effect of changing the face are unchecked.", "properties": {"electron barrier": {"bar": "missed, with an error in a change of 0.42 eV, against a bar of 0.40 and 1.50 for predicting no change, once two partly finished cases are counted", "least_change_taken_as_resolved": "0.45 eV"}}, "failed": {"a barrier's change between two contacts on one III–V crystal": "an error in a change of 0.22 eV, against a bar of 0.40 and 0.17 for predicting no change", "a barrier's change between two nitrides or other such compounds on Si or Ge": "an error in a change of 0.36 eV, against a bar of 0.40 and 0.26 for predicting no change"}}, "notes": ["every interface is clean and at 0 K; the search lets the outer 3 to 4 Å of each crystal mix, which for a reactive metal can take up most or all of the contact, as that may be only 11 Å thick", "the search is short and can miss the lowest arrangement, and the barriers have no image lowering or band bending", "the k-mesh is shifted to leave out the zone's centre, so states at a band's very edge aren't sampled; a negative barrier means that the Fermi level lies in the band, and its size is rough", "VASP supplied the band edges' small steps from the k-mesh to the true extrema, and the spin–orbit shift"], "caution": "Some of these results are doubtful; see the notes after them.", "electron_barrier_eV": 0.16, "hole_barrier_eV": 2.0, "hse06_band_gap_eV": 2.16, "interface_energy_J_per_m2": 0.58, "values_are": "means over the cells", "cells_without_a_result": 0, "barrier_standard_error_eV": 0.1, "barrier_standard_error_is": "from the 0.14 eV by which such a contact's cells usually scatter", "chemical_potentials_against_the_elements_eV": {"Cd": -0.81, "S": -0.81, "Ti": -0.79, "Si": -0.4}, "cells": [{"contact_face": "(011)", "contact_strains_percent": [4.6, -4.5], "area_angstrom2": 84.8, "formula": "Cd35S41Si48Ti32", "electron_barrier_eV": 0.09, "hole_barrier_eV": 2.07, "interface_energy_J_per_m2": 0.42, "rough_electron_barriers_at_the_semiconductors_upper_and_lower_faces_from_the_field_in_its_middle_eV": [0.03, 0.15], "k_mesh": [4, 4, 1], "largest_force_eV_per_angstrom": 0.111, "relaxation_settled": true, "thickest_mixed_layer_angstrom": 1.0, "contact_atoms": 80, "contact_atoms_over_3.6_angstrom_from_the_semiconductors": 54, "structure_from_the_learned_potential": {"lattice_angstrom": [[4.17, 6.778, 0.0], [-8.341, 6.778, 0.0], [0.79, -1.759, 35.85]], "species": ["Ti", "Ti", "Ti", "Ti", "Ti", "Ti", "Si", "Si", "Si", "Si", "Si", "Si", "Si", "Si", "Si", "Si", "Si", "Si", "Ti", "Ti", "Ti", "Ti", "Ti", "Ti", "S", "S", "S", "S", "Ti", "S", "Cd", "S", "Cd", "S", "S", "Cd", "Cd", "Cd", "S", "Cd", "S", "Cd", "S", "Cd", "S", "Cd", "S", "Cd", "S", "Cd", "S", "Cd", "S", "Cd", "S", "Cd", "S", "Cd", "S", "Cd", "S", "Cd", "S", "Cd", "S", "Cd", "S", "Cd", "S", "Cd", "S", "Cd", "S", "Cd", "S", "Cd", "S", "Cd", "S", "Cd", "S", "Cd", "S", "Cd", "S", "Cd", "S", "S", "Cd", "S", "Cd", "S", "Cd", "Cd", "Cd", "S", "S", "Ti", "S", "S", "S", "Cd", "Ti", "Ti", "Ti", "Ti", "Ti", "Ti", "Si", "Si", "Si", "Si", "Si", "Si", "Si", "Si", "Si", "Si", "Si", "Si", "Ti", "Ti", "Ti", "Ti", "Ti", "Ti", "Si", "Si", "Si", "Si", "Si", "Si", "Si", "Si", "Si", "Si", "Si", "Si", "Ti", "Ti", "Ti", "Ti", "Ti", "Ti", "Si", "Si", "Si", "Si", "Si", "Si", "Si", "Si", "Si", "Si", "Si", "Si"], "cartesian_positions_angstrom": [[2.231, 8.108, -14.952], [-3.331, 5.848, -14.925], [-4.72, 10.349, -14.921], [-1.709, 10.282, -14.917], [-0.322, 5.774, -14.886], [-7.248, 8.042, -14.88], [2.014, 5.472, -14.01], [-0.357, 3.221, -13.978], [-3.539, 3.198, -13.942], [-3.256, 12.25, -13.938], [-4.908, 7.769, -13.914], [-1.834, 7.729, -13.882], [-5.187, 5.238, -13.254], [0.411, 7.354, -13.026], [3.482, 7.219, -12.975], [-2.112, 4.995, -12.931], [-6.465, 9.634, -12.9], [-3.438, 9.531, -12.912], [-4.988, 11.557, -12.037], [0.232, 4.749, -12.015], [-2.12, 2.397, -11.994], [-6.672, 7.054, -11.958], [-3.642, 6.983, -11.849], [-1.07, 9.227, -11.836], [-5.169, 4.995, -11.1], [-0.225, 2.766, -10.555], [1.828, 5.683, -10.462], [-2.083, 7.763, -10.184], [1.952, 3.212, -10.126], [0.684, 9.194, -10.137], [-2.356, 4.787, -10.145], [-5.386, 7.845, -10.038], [-3.393, 10.41, -10.015], [2.067, 3.928, -7.778], [-2.11, 10.996, -7.823], [2.016, 6.522, -7.918], [-6.222, 6.752, -7.799], [-1.955, 7.169, -7.64], [-2.003, 4.606, -7.665], [-4.084, 3.538, -6.69], [0.222, 7.744, -6.595], [-4.121, 10.158, -6.542], [-4.17, 7.631, -6.572], [-0.102, 3.279, -6.6], [-0.076, 0.732, -6.747], [0.0, 6.781, -4.214], [0.0, 4.226, -4.214], [-4.17, 6.781, -4.214], [-4.17, 4.226, -4.214], [0.0, 0.003, -4.214], [-4.17, 11.004, -4.214], [-2.085, 3.392, -3.01], [2.085, 7.615, -3.01], [-2.085, 10.169, -3.01], [-2.085, 7.615, -3.01], [2.085, 3.392, -3.01], [-6.256, 7.615, -3.01], [2.085, 6.781, -0.602], [2.085, 4.226, -0.602], [-2.085, 6.781, -0.602], [-2.085, 4.226, -0.602], [-6.256, 6.781, -0.602], [-2.085, 11.004, -0.602], [0.0, 3.392, 0.602], [0.0, 0.837, 0.602], [-4.17, 3.392, 0.602], [0.0, 7.615, 0.602], [-4.17, 10.169, 0.602], [-4.17, 7.615, 0.602], [0.0, 0.003, 3.01], [-4.17, 11.004, 3.01], [0.0, 6.781, 3.01], [0.0, 4.226, 3.01], [-4.17, 6.781, 3.01], [-4.17, 4.226, 3.01], [2.085, 3.392, 4.214], [-6.256, 7.615, 4.214], [-2.085, 3.392, 4.214], [2.085, 7.615, 4.214], [-2.085, 10.169, 4.214], [-2.085, 7.615, 4.214], [-6.232, 6.773, 6.562], [-2.117, 11.017, 6.598], [2.056, 6.633, 6.538], [2.005, 4.11, 6.728], [-2.086, 6.812, 6.65], [-2.021, 4.259, 6.689], [0.057, 7.91, 7.415], [-0.088, 3.056, 7.779], [-4.208, 7.62, 7.804], [-4.144, 10.162, 7.842], [-0.013, 0.53, 7.845], [-4.178, 3.666, 7.856], [0.481, 7.416, 9.754], [-4.718, 6.876, 10.189], [-3.897, 11.3, 10.221], [-6.394, 8.995, 10.28], [-8.087, 7.084, 10.316], [-2.076, 6.362, 10.332], [-4.688, 4.125, 10.35], [-1.289, 2.256, 10.428], [1.825, 5.073, 10.464], [-2.182, 11.771, 11.931], [-4.666, 9.63, 11.986], [-3.127, 4.936, 12.016], [0.44, 2.814, 12.072], [2.143, 7.442, 12.085], [-0.988, 7.304, 12.18], [-7.92, 7.008, 12.881], [-4.809, 6.932, 12.964], [-2.337, 9.338, 13.024], [-0.875, 4.823, 13.134], [2.05, 4.706, 13.116], [0.626, 9.183, 13.189], [-4.01, 11.137, 13.944], [-6.479, 8.802, 14.01], [-5.066, 4.32, 14.027], [-2.666, 6.517, 14.05], [-1.234, 2.054, 14.067], [0.48, 6.593, 14.124], [-4.122, 8.514, 14.932], [2.826, 6.272, 14.98], [-6.658, 6.214, 14.962], [-2.738, 3.999, 15.025], [-1.14, 8.45, 15.067], [0.306, 3.926, 15.085], [-4.336, 5.901, 15.926], [-5.686, 10.422, 15.903], [1.217, 8.177, 15.964], [-1.242, 5.876, 16.021], [-2.628, 10.442, 15.938], [0.162, 1.346, 15.99], [-5.967, 7.729, 16.971], [0.982, 5.499, 16.999], [-0.439, 10.005, 17.004], [-2.918, 7.715, 17.054], [-4.287, 12.236, 17.046], [-1.505, 3.192, 17.079], [-0.567, 7.424, 17.978], [-6.117, 5.162, 17.956], [0.847, 2.898, 17.946], [2.474, 7.374, 17.997], [-3.102, 5.116, 17.99], [-4.487, 9.634, 17.968], [-7.689, 7.074, 18.882], [-0.752, 4.815, 18.894], [-2.154, 9.34, 18.883], [-4.617, 7.061, 18.948], [2.328, 4.791, 18.95], [0.943, 9.313, 18.952], [-1.029, 2.136, 19.964], [-2.419, 6.638, 19.976], [-3.798, 11.181, 19.933], [-6.26, 8.885, 19.996], [0.673, 6.618, 20.028], [-4.88, 4.372, 19.995]]}, "structure_relaxed_in_r2scan": {"lattice_angstrom": [[4.17, 6.778, 0.0], [-8.341, 6.778, 0.0], [0.766, -1.754, 35.844]], "species": ["Ti", "Ti", "Ti", "Ti", "Ti", "Ti", "Si", "Si", "Si", "Si", "Si", "Si", "Si", "Si", "Si", "Si", "Si", "Si", "Ti", "Ti", "Ti", "Ti", "Ti", "Ti", "S", "S", "S", "S", "Ti", "S", "Cd", "S", "Cd", "S", "S", "Cd", "Cd", "Cd", "S", "Cd", "S", "Cd", "S", "Cd", "S", "Cd", "S", "Cd", "S", "Cd", "S", "Cd", "S", "Cd", "S", "Cd", "S", "Cd", "S", "Cd", "S", "Cd", "S", "Cd", "S", "Cd", "S", "Cd", "S", "Cd", "S", "Cd", "S", "Cd", "S", "Cd", "S", "Cd", "S", "Cd", "S", "Cd", "S", "Cd", "S", "Cd", "S", "S", "Cd", "S", "Cd", "S", "Cd", "Cd", "Cd", "S", "S", "Ti", "S", "S", "S", "Cd", "Ti", "Ti", "Ti", "Ti", "Ti", "Ti", "Si", "Si", "Si", "Si", "Si", "Si", "Si", "Si", "Si", "Si", "Si", "Si", "Ti", "Ti", "Ti", "Ti", "Ti", "Ti", "Si", "Si", "Si", "Si", "Si", "Si", "Si", "Si", "Si", "Si", "Si", "Si", "Ti", "Ti", "Ti", "Ti", "Ti", "Ti", "Si", "Si", "Si", "Si", "Si", "Si", "Si", "Si", "Si", "Si", "Si", "Si"], "cartesian_positions_angstrom": [[2.245, 8.135, -14.973], [-3.328, 5.866, -14.941], [-4.709, 10.375, -14.948], [-1.707, 10.287, -14.91], [-0.327, 5.787, -14.883], [-7.247, 8.058, -14.854], [2.029, 5.492, -14.03], [-0.354, 3.249, -13.999], [-3.548, 3.223, -13.941], [-3.224, 12.251, -13.912], [-4.901, 7.772, -13.924], [-1.84, 7.732, -13.888], [-5.151, 5.213, -13.232], [0.439, 7.38, -13.088], [3.502, 7.202, -12.988], [-2.106, 4.994, -12.95], [-6.408, 9.638, -12.92], [-3.444, 9.546, -12.928], [-5.001, 11.564, -12.043], [0.221, 4.753, -12.027], [-2.151, 2.381, -12.033], [-6.651, 7.088, -11.947], [-3.634, 7.011, -11.883], [-1.095, 9.184, -11.857], [-5.208, 5.03, -11.074], [-0.197, 2.709, -10.67], [1.797, 5.685, -10.448], [-2.07, 7.709, -10.168], [1.932, 3.266, -10.118], [0.67, 9.208, -10.156], [-2.396, 4.765, -10.183], [-5.445, 7.852, -9.986], [-3.416, 10.238, -10.045], [2.07, 3.954, -7.738], [-2.12, 10.968, -7.83], [2.01, 6.548, -7.936], [-6.235, 6.724, -7.8], [-1.948, 7.153, -7.64], [-1.996, 4.597, -7.672], [-4.087, 3.544, -6.711], [0.222, 7.754, -6.576], [-4.123, 10.147, -6.546], [-4.173, 7.621, -6.561], [-0.099, 3.278, -6.609], [-0.083, 0.729, -6.727], [0.0, 6.781, -4.214], [0.0, 4.226, -4.214], [-4.17, 6.781, -4.214], [-4.17, 4.226, -4.214], [0.0, 0.003, -4.214], [-4.17, 11.004, -4.214], [-2.085, 3.392, -3.01], [2.085, 7.615, -3.01], [-2.085, 10.169, -3.01], [-2.085, 7.615, -3.01], [2.085, 3.392, -3.01], [-6.256, 7.615, -3.01], [2.085, 6.781, -0.602], [2.085, 4.226, -0.602], [-2.085, 6.781, -0.602], [-2.085, 4.226, -0.602], [-6.256, 6.781, -0.602], [-2.085, 11.004, -0.602], [0.0, 3.392, 0.602], [0.0, 0.837, 0.602], [-4.17, 3.392, 0.602], [0.0, 7.615, 0.602], [-4.17, 10.169, 0.602], [-4.17, 7.615, 0.602], [0.0, 0.003, 3.01], [-4.17, 11.004, 3.01], [0.0, 6.781, 3.01], [0.0, 4.226, 3.01], [-4.17, 6.781, 3.01], [-4.17, 4.226, 3.01], [2.085, 3.392, 4.214], [-6.256, 7.615, 4.214], [-2.085, 3.392, 4.214], [2.085, 7.615, 4.214], [-2.085, 10.169, 4.214], [-2.085, 7.615, 4.214], [-6.229, 6.76, 6.566], [-2.113, 11.008, 6.587], [2.078, 6.634, 6.55], [1.983, 4.108, 6.715], [-2.075, 6.817, 6.674], [-2.01, 4.265, 6.674], [0.073, 7.904, 7.414], [-0.103, 3.052, 7.84], [-4.205, 7.635, 7.762], [-4.156, 10.179, 7.854], [0.007, 0.529, 7.834], [-4.168, 3.662, 7.863], [0.526, 7.405, 9.776], [-4.711, 6.888, 10.187], [-3.854, 11.274, 10.204], [-6.39, 9.062, 10.263], [-8.093, 7.041, 10.34], [-2.097, 6.407, 10.335], [-4.663, 4.171, 10.334], [-1.257, 2.268, 10.409], [1.904, 5.079, 10.515], [-2.151, 11.758, 11.931], [-4.652, 9.615, 12.034], [-3.095, 4.949, 12.037], [0.435, 2.803, 12.062], [2.161, 7.44, 12.102], [-0.972, 7.288, 12.183], [-7.911, 6.982, 12.875], [-4.833, 6.901, 12.997], [-2.341, 9.31, 13.056], [-0.875, 4.815, 13.154], [2.03, 4.654, 13.168], [0.584, 9.141, 13.216], [-3.997, 11.132, 13.945], [-6.493, 8.786, 14.008], [-5.077, 4.288, 14.037], [-2.646, 6.516, 14.052], [-1.213, 2.059, 14.067], [0.482, 6.579, 14.116], [-4.137, 8.513, 14.921], [2.834, 6.269, 14.964], [-6.669, 6.195, 14.996], [-2.737, 3.99, 15.006], [-1.148, 8.429, 15.091], [0.296, 3.909, 15.119], [-4.345, 5.887, 15.931], [-5.7, 10.42, 15.927], [1.209, 8.16, 15.96], [-1.279, 5.837, 16.058], [-2.671, 10.413, 15.974], [0.125, 1.324, 16.032], [-5.955, 7.754, 16.946], [0.989, 5.519, 16.987], [-0.432, 10.027, 16.982], [-2.937, 7.709, 17.051], [-4.304, 12.229, 17.047], [-1.528, 3.189, 17.083], [-0.582, 7.431, 17.95], [-6.129, 5.174, 17.924], [0.839, 2.91, 17.923], [2.457, 7.378, 18.015], [-3.116, 5.117, 18.006], [-4.498, 9.64, 17.993], [-7.687, 7.083, 18.88], [-0.761, 4.838, 18.877], [-2.147, 9.358, 18.863], [-4.657, 7.046, 18.959], [2.311, 4.782, 18.97], [0.906, 9.306, 18.96], [-1.014, 2.175, 19.916], [-2.405, 6.678, 19.926], [-3.765, 11.212, 19.91], [-6.285, 8.903, 19.984], [0.66, 6.64, 19.997], [-4.906, 4.399, 19.984]]}}, {"contact_face": "(001)", "contact_strains_percent": [0.9, -5.1], "area_angstrom2": 56.5, "formula": "Cd23S29Si45Ti25", "electron_barrier_eV": 0.24, "hole_barrier_eV": 1.93, "interface_energy_J_per_m2": 0.75, "k_mesh": [4, 4, 1], "largest_force_eV_per_angstrom": 0.081, "relaxation_settled": true, "thickest_mixed_layer_angstrom": 0.2, "contact_atoms": 70, "contact_atoms_over_3.6_angstrom_from_the_semiconductors": 48, "structure_from_the_learned_potential": {"lattice_angstrom": [[4.17, 6.778, 0.0], [-4.17, 6.778, 0.0], [0.52, 4.823, 39.77]], "species": ["Si", "Si", "Si", "Si", "Ti", "Si", "Si", "Ti", "Ti", "Si", "Si", "Si", "Si", "Ti", "Ti", "Si", "Si", "Ti", "S", "S", "Ti", "Cd", "S", "S", "Cd", "S", "Cd", "S", "Cd", "S", "Cd", "S", "Cd", "S", "Cd", "S", "Cd", "S", "Cd", "S", "Cd", "S", "Cd", "S", "Cd", "S", "Cd", "S", "Cd", "S", "Cd", "S", "Cd", "S", "Cd", "S", "Cd", "S", "Cd", "S", "Cd", "S", "Cd", "S", "Cd", "Cd", "S", "S", "S", "S", "Ti", "Ti", "Ti", "Si", "Si", "S", "Si", "Ti", "Ti", "Ti", "Si", "Si", "Si", "Si", "Si", "Si", "Si", "Si", "Si", "Si", "Si", "Si", "Ti", "Ti", "Ti", "Ti", "Ti", "Ti", "Si", "Si", "Si", "Si", "Si", "Si", "Si", "Si", "Si", "Si", "Si", "Si", "Ti", "Ti", "Ti", "Ti", "Ti", "Ti", "Si", "Si", "Si", "Si", "Si", "Si"], "cartesian_positions_angstrom": [[-0.73, 4.085, -14.578], [-2.146, 6.397, -14.555], [2.027, 8.684, -14.558], [1.994, 4.147, -14.55], [0.6, 10.895, -14.562], [3.376, 6.357, -14.546], [-0.757, 8.612, -14.539], [0.619, 6.384, -14.457], [0.616, 1.852, -14.457], [-2.079, 4.122, -12.628], [-0.911, 10.954, -12.503], [-2.003, 8.556, -12.469], [2.165, 6.43, -12.444], [-3.51, 6.316, -12.329], [0.658, 8.725, -12.301], [-0.848, 1.814, -12.298], [-0.842, 6.403, -12.27], [0.607, 4.109, -12.271], [0.0, 5.656, -10.373], [0.047, 2.462, -10.384], [-1.898, 4.068, -10.109], [-1.321, 10.08, -9.989], [-3.515, 5.819, -9.966], [0.97, 8.798, -9.858], [1.888, 6.915, -8.063], [2.204, 4.315, -7.816], [-2.268, 6.636, -7.668], [-1.906, 4.134, -7.64], [0.231, 3.315, -6.57], [-0.175, 0.816, -6.658], [0.076, 10.143, -6.586], [-0.153, 7.598, -6.644], [0.0, 0.003, -4.214], [0.0, 11.004, -4.214], [0.0, 6.781, -4.214], [0.0, 4.226, -4.214], [2.085, 3.392, -3.01], [-2.085, 7.615, -3.01], [-2.085, 3.392, -3.01], [2.085, 7.615, -3.01], [-2.085, 6.781, -0.602], [-2.085, 4.226, -0.602], [2.085, 6.781, -0.602], [2.085, 4.226, -0.602], [0.0, 10.169, 0.602], [0.0, 7.615, 0.602], [0.0, 3.392, 0.602], [0.0, 0.837, 0.602], [0.0, 6.781, 3.01], [0.0, 4.226, 3.01], [0.0, 0.003, 3.01], [0.0, 11.004, 3.01], [-2.085, 3.392, 4.214], [2.085, 7.615, 4.214], [2.085, 3.392, 4.214], [-2.085, 7.615, 4.214], [2.27, 6.756, 6.602], [1.909, 4.207, 6.62], [-1.955, 6.774, 6.579], [-2.254, 4.217, 6.621], [-0.192, 3.337, 7.854], [0.143, 7.63, 7.819], [-0.188, 10.181, 7.888], [0.167, 0.819, 7.898], [0.733, 6.23, 9.828], [-3.155, 6.187, 9.893], [-1.178, 11.576, 9.916], [-1.194, 4.399, 10.04], [-1.679, 8.183, 11.272], [3.008, 7.872, 11.834], [0.652, 7.96, 12.3], [3.271, 5.48, 12.312], [-1.027, 3.399, 12.326], [0.535, 5.425, 12.38], [1.658, 3.227, 12.398], [0.638, 10.316, 12.41], [-2.636, 6.532, 12.711], [3.24, 7.821, 14.365], [-0.889, 10.085, 14.447], [-0.92, 5.587, 14.436], [1.808, 5.566, 14.507], [0.48, 3.29, 14.519], [1.894, 10.058, 14.545], [-2.228, 7.9, 14.591], [0.365, 12.348, 14.612], [0.485, 7.825, 14.71], [-0.31, 4.398, 16.633], [-0.297, 8.934, 16.699], [3.883, 6.693, 16.643], [2.583, 8.938, 16.65], [-1.611, 6.705, 16.649], [2.586, 4.451, 16.639], [1.153, 6.656, 16.743], [1.14, 11.194, 16.681], [1.137, 2.173, 16.714], [1.148, 8.937, 18.778], [-3.033, 6.686, 18.769], [1.14, 4.424, 18.762], [-1.607, 4.455, 18.802], [-1.605, 8.976, 18.833], [2.578, 6.712, 18.837], [-0.295, 6.65, 18.829], [-0.282, 11.168, 18.81], [-0.287, 2.133, 18.824], [-2.378, 5.52, 20.938], [1.797, 3.264, 20.939], [1.806, 7.778, 20.947], [0.481, 10.1, 20.942], [0.479, 1.066, 20.947], [0.487, 5.582, 20.94], [-0.942, 7.808, 20.984], [3.227, 5.546, 20.992], [-0.95, 3.296, 20.98], [-0.943, 10.067, 23.056], [3.226, 7.812, 23.067], [-0.946, 5.55, 23.048], [0.495, 12.35, 23.104], [0.483, 3.328, 23.07], [0.504, 7.824, 23.087], [-2.366, 7.773, 23.084], [1.8, 5.527, 23.12], [1.783, 10.048, 23.098]]}, "structure_relaxed_in_r2scan": {"lattice_angstrom": [[4.17, 6.778, 0.0], [-4.17, 6.778, 0.0], [0.523, 4.861, 39.833]], "species": ["Si", "Si", "Si", "Si", "Ti", "Si", "Si", "Ti", "Ti", "Si", "Si", "Si", "Si", "Ti", "Ti", "Si", "Si", "Ti", "S", "S", "Ti", "Cd", "S", "S", "Cd", "S", "Cd", "S", "Cd", "S", "Cd", "S", "Cd", "S", "Cd", "S", "Cd", "S", "Cd", "S", "Cd", "S", "Cd", "S", "Cd", "S", "Cd", "S", "Cd", "S", "Cd", "S", "Cd", "S", "Cd", "S", "Cd", "S", "Cd", "S", "Cd", "S", "Cd", "S", "Cd", "Cd", "S", "S", "S", "S", "Ti", "Ti", "Ti", "Si", "Si", "S", "Si", "Ti", "Ti", "Ti", "Si", "Si", "Si", "Si", "Si", "Si", "Si", "Si", "Si", "Si", "Si", "Si", "Ti", "Ti", "Ti", "Ti", "Ti", "Ti", "Si", "Si", "Si", "Si", "Si", "Si", "Si", "Si", "Si", "Si", "Si", "Si", "Ti", "Ti", "Ti", "Ti", "Ti", "Ti", "Si", "Si", "Si", "Si", "Si", "Si"], "cartesian_positions_angstrom": [[-0.726, 4.056, -14.633], [-2.147, 6.368, -14.566], [2.032, 8.632, -14.56], [1.983, 4.117, -14.599], [0.599, 10.874, -14.573], [3.354, 6.333, -14.585], [-0.766, 8.585, -14.59], [0.609, 6.373, -14.481], [0.594, 1.809, -14.481], [-2.039, 4.109, -12.671], [-0.929, 10.9, -12.552], [-2.025, 8.53, -12.53], [2.146, 6.43, -12.489], [-3.504, 6.257, -12.326], [0.677, 8.724, -12.305], [-0.803, 1.807, -12.3], [-0.797, 6.355, -12.279], [0.643, 4.086, -12.288], [0.034, 5.646, -10.362], [0.118, 2.44, -10.375], [-1.855, 4.029, -10.221], [-1.162, 10.363, -9.934], [-3.546, 5.807, -9.973], [0.933, 8.8, -9.882], [1.849, 6.969, -8.033], [2.18, 4.383, -7.733], [-2.304, 6.627, -7.691], [-1.927, 4.137, -7.68], [0.183, 3.331, -6.586], [-0.192, 0.833, -6.645], [0.082, 10.155, -6.588], [-0.204, 7.618, -6.632], [0.0, 0.003, -4.214], [0.0, 11.004, -4.214], [0.0, 6.781, -4.214], [0.0, 4.226, -4.214], [2.085, 3.392, -3.01], [-2.085, 7.615, -3.01], [-2.085, 3.392, -3.01], [2.085, 7.615, -3.01], [-2.085, 6.781, -0.602], [-2.085, 4.226, -0.602], [2.085, 6.781, -0.602], [2.085, 4.226, -0.602], [0.0, 10.169, 0.602], [0.0, 7.615, 0.602], [0.0, 3.392, 0.602], [0.0, 0.837, 0.602], [0.0, 6.781, 3.01], [0.0, 4.226, 3.01], [0.0, 0.003, 3.01], [0.0, 11.004, 3.01], [-2.085, 3.392, 4.214], [2.085, 7.615, 4.214], [2.085, 3.392, 4.214], [-2.085, 7.615, 4.214], [2.288, 6.748, 6.603], [1.933, 4.208, 6.62], [-1.936, 6.772, 6.587], [-2.26, 4.226, 6.614], [-0.189, 3.355, 7.846], [0.171, 7.636, 7.794], [-0.176, 10.188, 7.957], [0.184, 0.847, 7.86], [0.762, 6.212, 9.799], [-3.13, 6.309, 9.946], [-1.116, 11.633, 9.92], [-1.2, 4.405, 10.028], [-1.545, 8.312, 11.064], [3.007, 7.882, 11.781], [0.675, 7.927, 12.247], [3.286, 5.507, 12.347], [-1.056, 3.386, 12.339], [0.536, 5.39, 12.362], [1.69, 3.137, 12.39], [0.63, 10.318, 12.468], [-2.67, 6.506, 12.744], [3.209, 7.838, 14.36], [-0.896, 10.107, 14.428], [-0.926, 5.579, 14.43], [1.814, 5.583, 14.494], [0.476, 3.304, 14.508], [1.848, 10.06, 14.539], [-2.255, 7.936, 14.523], [0.387, 12.36, 14.619], [0.464, 7.835, 14.676], [-0.315, 4.4, 16.644], [-0.307, 8.92, 16.71], [3.87, 6.7, 16.648], [2.556, 8.927, 16.655], [-1.65, 6.715, 16.628], [2.551, 4.452, 16.668], [1.13, 6.66, 16.738], [1.123, 11.193, 16.703], [1.121, 2.17, 16.713], [1.133, 8.946, 18.787], [-3.044, 6.684, 18.768], [1.123, 4.425, 18.774], [-1.617, 4.459, 18.813], [-1.621, 8.969, 18.836], [2.56, 6.71, 18.84], [-0.317, 6.659, 18.823], [-0.306, 11.177, 18.819], [-0.296, 2.138, 18.824], [-2.388, 5.531, 20.952], [1.785, 3.27, 20.961], [1.793, 7.785, 20.961], [0.466, 10.097, 20.959], [0.472, 1.061, 20.959], [0.472, 5.586, 20.952], [-0.955, 7.812, 21.01], [3.211, 5.551, 21.022], [-0.956, 3.299, 20.994], [-0.948, 10.08, 23.078], [3.22, 7.818, 23.082], [-0.954, 5.566, 23.069], [0.486, 12.361, 23.11], [0.475, 3.334, 23.085], [0.492, 7.828, 23.098], [-2.382, 7.788, 23.109], [1.78, 5.535, 23.133], [1.783, 10.08, 23.109]]}}], "notes_on_the_results": {"notes": ["in cells 1 and 2 the two interfaces together are rich in the semiconductor's anions, as the search could choose among a face's endings and add atoms; a real contact with fewer to draw on could have another barrier", "the chemical potentials given are in the middle of the range that the two crystals allow; the search could add or remove atoms at those, as if from a reservoir, and the interface energy includes what that gained; had the two crystals been their only source, with pure elements left over, the same cells would give about 1.6 J/m², or less if those elements reacted in turn", "at electron barriers under 0.18 eV the Fermi level is inside r²SCAN's own conduction band, whose electrons may hold the barrier up", "the calculated gap is 0.2 to 0.4 eV narrower than the measured one"]}, "run_times": ["structure search with the learned potential PET-MAD, 4 runs (116 to 156 atoms): 480 to 1,080 s each on 16 vCPUs (AMD EPYC).", "r²SCAN relaxation in our DFT code, 2 runs (122 to 156 atoms): 178 to 248 s each on 16 vCPUs (AMD EPYC).", "r²SCAN single point in our DFT code (156 atoms): 845 s on 16 vCPUs (AMD EPYC).", "r²SCAN single point in our DFT code (122 atoms): 132 s on 16 vCPUs (AMD EPYC)."]}